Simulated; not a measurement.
{"property": "charge levels of a point defect", "host": "cubic BN", "formula": "BN", "space_group": "F-43m", "defect": "Mg on a site of B", "symbol": "Mg_B", "method": "The defects' values and the gaps are calculated by DFT, and not measured. The main ones are the hybrid HSE06's, with PBE0's and r²SCAN's beside them where those were obtained. The program is the DFT code, a plane-wave PAW code, at 420 eV, with one mean-value k-point in each supercell. In every functional the cell is held at r²SCAN's lattice, and the host's sites and the distances between them are r²SCAN's. At each charge r²SCAN relaxed many starts in the small cell (sites, bonds made or broken, spins and random moves), and the best of those in the main cell. HSE06 then relaxed the best few at the charges that might be stable, with further starts where a carrier might settle on one atom. PBE0, whose gap is wider, relaxed HSE06's lowest states again. Charged cells have Kumagai and Oba's correction (Phys. Rev. B 89, 195205), by our own code, with the static permittivity. Band edges are the perfect crystal's in the same functional, a hybrid's from a coarse mesh plus r²SCAN's change to a fine one, and they aren't shifted to the measured gap. As a check of the size, r²SCAN's lowest structures were relaxed again in the large cell. There is no spin–orbit coupling, dispersion term or vibrational energy. Each run's spin is collinear and fixed. Open shells with no net spin were tried only on dangling bonds in a covalent crystal, or where some moments had turned over by themselves. Holes on separate anions were mostly tried only with parallel spins, so their net spin is undecided.", "known_error": "Against 60 measured levels of pairs, most of them in Si and none a deep one in an oxide, this method's HSE06 missed by 0.09 eV on average and by at most 0.42, so close levels or spins may be in the wrong order, and 14 of the 60 came out metastable or at or beyond a band's edge. Against 18 measured binding energies HSE06 missed by 0.21 eV on average and by at most 0.74, nearly always binding too strongly. Other functionals' values weren't checked against measurements. Levels in wide-gap oxides and nitrides are probably less sure, since they move with the share of exact exchange. The large cell moved about 95% of r²SCAN's levels and bindings by 0.09 eV or less, though it tends to move a layered host's further. Searching 61 defects again, with three times the random moves, found a lower state in HSE06 for 5 of them, by 0.2 to 0.5 eV, and at 7 of 183 stable charges.", "definitions": "Each charge has the lowest sites, shape and spin that were found for it, so a level may join states on unlike sites. Levels are thermodynamic. Stable charges, structures and unlabelled values are HSE06's. A level at or just beyond an edge is of a localised state, and may lie inside the real gap, above all where HSE06's is too narrow. Another functional's values are for the same charges, from its own valence band, and may lie outside its own gap. They're left out where no such state was obtained in it, or its lowest isn't counted. A state isn't counted if a carrier has over 30% of its weight spread on the far half of the atoms, so shallow, hydrogen-like levels are missing, and such a donor or acceptor shows as charged across the gap. Nor is one in which the host breaks down at an extreme charge, by joining its anions with more holes than the parts bring or by further atoms leaving their sites, though most that have a milder charge's shape do count, as do most pairs with v_O at +2. Such states weren't searched in full. A state's energy is its cell's less the perfect cell's, with its electrons exchanged at the valence band's top and no reservoir for its atoms. Its nearest atoms are in Å from its middle. An atom's moment is the spin in its share of the cell, which can be a neighbour's dangling bond's. A small v is a vacancy.", "notes_with_values_in_HSE06_unless_they_name_another_method": [], "band_gap_eV": {"HSE06": 5.79, "PBE0": 6.56, "r2SCAN": 5.0}, "stable_charges_in_HSE06": [1, 0, -1], "charge_transition_levels": [{"transition": "(+1/0)", "above_valence_band_eV": {"HSE06": 0.07, "PBE0": 0.39, "r2SCAN": -0.09, "r2SCAN_in_the_large_cell": -0.07}, "below_conduction_band_in_HSE06_eV": 5.72}, {"transition": "(0/-1)", "above_valence_band_eV": {"HSE06": 0.62, "PBE0": 0.96, "r2SCAN": 0.38, "r2SCAN_in_the_large_cell": 0.35}, "below_conduction_band_in_HSE06_eV": 5.18}], "states": [{"method": "HSE06", "charge": 1, "stable_for_fermi_levels_eV": [0.0, 0.07], "net_spin_μB": 2, "structure": "One Mg lies on a 4-fold site of B, with 4 N at 1.82 to 1.86 Å. Its largest moments, in μB, are 0.34 on N, 0.33 on N and 0.32 on N.", "energy_eV": {"HSE06": -1760.805}, "of_which_Kumagai_Oba_correction_eV": 0.265, "nearest_atoms": ["Mg 0.00 0.00 0.00", "N -1.05 -1.05 1.05", "N 1.07 1.07 1.07", "N 1.07 -1.07 -1.07", "N -1.07 1.07 -1.07"]}, {"method": "HSE06", "charge": 0, "stable_for_fermi_levels_eV": [0.07, 0.62], "net_spin_μB": 1, "structure": "One Mg lies on a 4-fold site of B, with 4 N at 1.82 to 1.87 Å. Its largest moments, in μB, are 0.46 on N.", "energy_eV": {"HSE06": -1760.73}, "of_which_Kumagai_Oba_correction_eV": 0, "nearest_atoms": ["Mg 0.00 0.00 0.00", "N -1.05 -1.05 1.05", "N 1.05 -1.05 -1.05", "N -1.05 1.05 -1.05", "N 1.08 1.08 1.08"]}, {"method": "HSE06", "charge": -1, "stable_for_fermi_levels_eV": [0.62, 5.79], "net_spin_μB": 0, "structure": "One Mg lies on a 4-fold site of B, with 4 N at 1.82 Å.", "energy_eV": {"HSE06": -1760.112}, "of_which_Kumagai_Oba_correction_eV": 0.192, "nearest_atoms": ["Mg 0.00 0.00 0.00", "N 1.05 1.05 1.05", "N 1.05 -1.05 -1.05", "N -1.05 1.05 -1.05", "N -1.05 -1.05 1.05"]}], "search": {"charges_tried": [-3, -2, -1, 0, 1, 2, 3], "r2SCAN_relaxations_in_the_small_cell": 355, "r2SCAN_relaxations_in_the_main_cell": 17, "HSE06_relaxations": 7}, "host_crystal": {"lattice": "relaxed in r²SCAN", "primitive_cell_Å": ["1.8048 -1.8048 0.0000", "-1.8048 0.0000 -1.8048", "1.8048 1.8048 0.0000"], "atoms_Å": ["B 0.0000 0.0000 0.0000", "N 0.9024 -0.9024 -0.9024"], "static_permittivity_in_r2SCAN_xx_yy_zz": [6.9, 6.9, 6.9], "supercells": {"small": {"atoms": 96, "nearest_image_Å": 8.8}, "main": {"atoms": 216, "nearest_image_Å": 10.8, "matrix": [[-3, 0, 3], [-3, 0, -3], [-3, -6, -3]], "k_point": [0.23, -0.23, -0.25]}, "large": {"atoms": 512, "nearest_image_Å": 14.4}}}, "run_times": ["search of many r²SCAN relaxations, four at a time, in the small cell, 7 runs (96 atoms): 197 to 838 s each on 16 vCPUs (AMD EPYC).", "r²SCAN relaxation, in the main cell, 18 runs: 24 to 254 s each on 8 vCPUs (AMD EPYC).", "HSE06 band edges, in the primitive cell (2 atoms): 5 s on 32 vCPUs (AMD EPYC).", "r²SCAN band edges, in the primitive cell, 2 runs (2 atoms): 6 to 28 s each on 32 vCPUs (AMD EPYC).", "HSE06 relaxation, in the main cell, 8 runs: 4 to 12 s each on one H100.", "r²SCAN relaxation, in the large cell, 4 runs: 4 to 10 s each on one H100.", "PBE0 relaxation, in the main cell, 4 runs: 4 to 9 s each on one H100.", "PBE0 band edges, in the primitive cell (2 atoms): 5 s on 32 vCPUs (AMD EPYC)."]}